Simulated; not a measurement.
{"formula": "Ba2CuAsP", "space_group": "Cmc2_1", "property": "orbital make-up of the electronic states", "method": {"name": "r²SCAN+rVV10, with Löwdin's projections of the states", "program": "our DFT code", "known_error": "In our tests on 61 crystals, our DFT code and VASP agreed within 0.05 eV on a centre and 1 point on a share nine times in ten, but another choice of orbitals often changes a share by 10 to 60% of itself, and typically moves a centre by 0.1 eV, or by 0.3 for an early metal's d and 0.7 for a metal's p."}, "notes": ["Our DFT code projects the states on free atoms' orbitals, made orthogonal by Löwdin's method, and our own script averages over energy, so counts and shares are approximate.", "A shell's centre is the mean energy of the middle 80% of its filled states, over all its element's atoms, and its marks are the means around their 10% and 90% points. Its count includes its share of the bonds, so a formally empty shell has one too.", "Energies are from the Fermi level, and states are counted down to −12 eV, or −17 for Ba 5p, As 4s, As 4p and P 3p. A shell may have gaps between its marks, so its centre is a mean and needn't be a level. Weight in a distant band can pull a mark far out, and the centre too.", "Densities of states are of both spins, and are converged to about 5%, except beside narrow peaks and in dips. Those at the Fermi level are averaged over about 0.1 eV, so beside a steep edge they take in its tail.", "The rest of the states lies in shells that aren't named, such as most elements' outer s, or in no orbital, as between the atoms. Most metals' empty p shells aren't projected on, so their neighbours' counts and shares take in part of that weight.", "The empty d shell of Ba is projected on for the shares, and not for the counts.", "The d shell of Ba is wide enough to take in part of the neighbours' states, so its weight at the Fermi level can be too high.", "These states are calculated without spin–orbit coupling, which would split Ba 5p."], "caution": "The crystal's structure or ground state is in some doubt; see the notes after the results.", "values": {"filled_shells": {"Ba 5p": {"electrons_per_atom": 6.0, "centre_eV": -13.16, "lower_mark_eV": -13.5, "upper_mark_eV": -12.4}, "Cu 3d": {"electrons_per_atom": 9.7, "centre_eV": -2.86, "lower_mark_eV": -3.6, "upper_mark_eV": -1.6}, "As 4s": {"electrons_per_atom": 1.8, "centre_eV": -9.63, "lower_mark_eV": -10.5, "upper_mark_eV": -8.3}, "As 4p": {"electrons_per_atom": 4.5, "centre_eV": -1.44, "lower_mark_eV": -3.2, "upper_mark_eV": -0.4}, "P 3p": {"electrons_per_atom": 4.7, "centre_eV": -1.89, "lower_mark_eV": -4.2, "upper_mark_eV": -0.4}}, "states_at_the_fermi_level_per_eV_per_atom": 0.52, "mean_states_per_eV_per_atom_in_ranges_from_the_fermi_level": {"−1.5 to 0 eV": 0.93, "−0.3 to 0 eV": 0.71, "0 to 0.3 eV": 0.33, "0 to 1.5 eV": 0.2}, "shares_at_the_fermi_level_percent": {"As 4p": 35, "P 3p": 25, "Ba 5d": 18, "Cu 3d": 14, "As 4s": 1, "the rest": 7}, "states_at_the_fermi_level_per_eV_per_atom_of_its_element": {"Ba 5d": 0.23, "Cu 3d": 0.38, "As 4s": 0.018, "As 4p": 0.9, "P 3p": 0.66}}, "structure": {"cell": {"a": 4.093, "b": 17.841, "c": 7.988}, "sites": [["Ba", "4a", 0, 0.0204, 0], ["Ba", "4a", 0, 0.2503, 0.3946], ["Cu", "4a", 0, 0.3754, 0.0807], ["As", "4a", 0, 0.3939, 0.7845], ["P", "4a", 0, 0.1397, 0.7054]], "relaxed_in": "r²SCAN+rVV10", "starting_structure": "a calculated one from the Open Quantum Materials Database"}, "ground_state": {"method": "r²SCAN+rVV10", "program": "our DFT code", "energy_above_hull_meV_per_atom": 112, "magnetic_order": "none"}, "notes_on_the_results": {"notes": ["Within 1.5 eV of the Fermi level the density of states, per eV and atom and averaged over about 0.1 eV, is highest (1.69) at −0.90 eV. It stays above half of that from −1.33 to −0.68 eV. Within 1.5 eV of the Fermi level it is lowest (0.084) at +0.90 eV.", "The remaining notes are on the crystal's structure and ground state.", "The crystal's relaxation moved far from the starting structure."]}, "run_times": {"this_property": ["Our DFT code, r²SCAN+rVV10 single point with density of states, 2 runs (10 atoms, 405 k-points, 2,601-point k-mesh for the density of states): 2.7 min each on 16 vCPUs (Intel Xeon).", "Of these, the runs added for the analysis of the shells (methods run: r²SCAN+rVV10) used 44 vCPU-minutes.", "Of these, the runs added for the analysis of the Fermi level (methods run: r²SCAN+rVV10) used 43 vCPU-minutes.", "A calculation may also rest on runs that weren't added for it."]}}